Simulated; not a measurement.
{"formula": "Cs4NaU3O12", "space_group": "Im-3m", "property": "orbital make-up of the electronic states", "method": {"name": "r²SCAN, with Löwdin's projections of the states", "program": "our DFT code", "known_error": "In our tests on 61 crystals, our DFT code and VASP agreed within 0.05 eV on a centre and 1 point on a share nine times in ten, but another choice of orbitals often changes a share by 10 to 60% of itself, and typically moves a centre by 0.1 eV, or by 0.3 for an early metal's d and 0.7 for a metal's p."}, "notes": ["Our DFT code projects the states on free atoms' orbitals, made orthogonal by Löwdin's method, and our own script averages over energy, so counts and shares are approximate.", "A shell's centre is the mean energy of the middle 80% of its filled states, over all its element's atoms, and its marks are the means around their 10% and 90% points. Its count includes its share of the bonds, so a formally empty shell has one too.", "What a shell has below the lowest energy that is counted, as in the 2s bands of N, O and F, is left out, so its count can be short.", "Energies are from the Fermi level, and states are counted down to −12 eV, or −17 for Cs 5p. A shell may have gaps between its marks, so its centre is a mean and needn't be a level. Weight in a distant band can pull a mark far out, and the centre too.", "In reality the 5f states of U are much changed by spin–orbit coupling and by correlation, which are left out, so their figures are only a rough guide.", "Densities of states are of both spins, and are converged to about 5%, except beside narrow peaks and in dips. Those at the Fermi level are averaged over about 0.1 eV, so beside a steep edge they take in its tail.", "The empty d shell of Cs isn't projected on, though those of Ca, Sr and Ba are. So the other atoms' figures take in part of that weight, and can read up to about a fifth higher than they would beside one of those three.", "The rest of the states lies in shells that aren't named, such as most elements' outer s, or in no orbital, as between the atoms. Most metals' empty p shells aren't projected on, so their neighbours' counts and shares take in part of that weight.", "The d shell of U is wide enough to take in part of the neighbours' states, so its weight in the filled states and at the Fermi level can be too high.", "These states are calculated without spin–orbit coupling, which would split Cs 5p.", "The remaining notes are on the crystal's structure and ground state.", "Without a U, r²SCAN can turn an insulating oxide or halide with moments into a metal.", "r²SCAN can give a metal moments that are too large, or that the real one lacks, and can choose the wrong order."], "caution": "The crystal's structure or ground state is in some doubt; see the notes after the results.", "values": {"filled_shells": {"Cs 5p": {"electrons_per_atom": 5.9, "centre_eV": -6.3, "lower_mark_eV": -6.6, "upper_mark_eV": -4.3}, "U 6d": {"electrons_per_atom": 1.7, "centre_eV": -3.11, "lower_mark_eV": -6.0, "upper_mark_eV": -1.7}, "U 5f": {"electrons_per_atom": 2.5, "centre_eV": -1.79, "lower_mark_eV": -2.7, "upper_mark_eV": -0.6}, "O 2p": {"electrons_per_atom": 4.6, "centre_eV": -1.95, "lower_mark_eV": -3.5, "upper_mark_eV": -0.5}}, "states_at_the_fermi_level_per_eV_per_atom": 0.48, "mean_states_per_eV_per_atom_in_ranges_from_the_fermi_level": {"−1.5 to 0 eV": 0.79, "−0.3 to 0 eV": 0.59, "0 to 0.3 eV": 0.16, "0 to 1.5 eV": 0.033}, "shares_at_the_fermi_level_percent": {"O 2p": 82, "U 5f": 9, "the rest": 8}, "states_at_the_fermi_level_per_eV_per_atom_of_its_element": {"U 6d": 0.014, "U 5f": 0.28, "O 2p": 0.66}}, "structure": {"cell": {"a": 8.908}, "sites": [["Cs", "8c", 0.25, 0.25, 0.25], ["Na", "2a", 0, 0, 0], ["U", "6b", 0, 0.5, 0.5], ["O", "12d", 0.25, 0, 0.5], ["O", "12e", 0.2885, 0, 0]], "relaxed_in": "r²SCAN", "starting_structure": "a calculated one from the Alexandria database"}, "ground_state": {"method": "r²SCAN", "program": "our DFT code", "energy_above_hull_meV_per_atom": 41, "magnetic_order": "ferromagnetic"}, "notes_on_the_results": {"notes": ["Within 1.5 eV of the Fermi level the density of states, per eV and atom and averaged over about 0.1 eV, is highest (1.04) at −1.05 eV. Within 1.5 eV of the Fermi level it is lowest (0.000) at +1.15 eV.", "The remaining notes are on the crystal's structure and ground state.", "The ground state's Fermi level lies less than 0.1 eV below a gap of about 2.2 eV, with 1 hole between them for every 20 atoms. A functional without exact exchange, or a high symmetry, can spread out a carrier that the real crystal traps.", "The moments vanish in a run with spin–orbit coupling, so the magnetic order that is given may exist only without it."]}, "run_times": {"this_property": ["Our DFT code, r²SCAN single point with density of states (20 atoms, 6×6×6 k-mesh, 11×11×11 k-mesh for the density of states, spin-polarised): 61 s on 16 vCPUs (Intel Xeon)."]}}